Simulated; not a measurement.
{"formula": "Li3NiCr3S8", "space_group": "R-3m", "property": "relaxed structure and formation energy", "method": {"name": "r²SCAN", "program": "dft", "known_error": "On compounds other than oxides and halides in our tests, it missed measured formation enthalpies by 0.06 eV per atom and volumes by 1.6% on average. Its competing phases and elements may have used any of our builds. Put on one zero, their energies agreed within 0.13 meV per atom in nine of ten, but about one magnetic run in fifty ended in another state."}, "notes": ["A learned potential took the relaxation's first steps, and DFT finished it. No distortion of lower symmetry was looked for, except any that an order of spins or orbitals brings, so the crystal may be unstable against one.", "The hull is built from a list of measured and predicted phases of these elements, in the same method. Most of those were relaxed by a learned potential and then loosely by DFT, which in a few left the potential's cell as it was.", "In our tests the cohesive energies of 22 transition metals missed by 0.4 eV per atom on average, and a compound carries its elements' errors in proportion.", "A label such as S1 counts that element's sites, in the structure's order.", "Our list of phases has no other structure of this formula, so none was compared.", "A non-collinear magnetic order, of which none was calculated, may be lower.", "Its gap is called direct or indirect in the zone of the magnetic cell, which is twice as large as the crystal's primitive cell and folds its bands.", "r²SCAN can choose the wrong magnetic order, or give one to a crystal that really has none."], "caution": "Some of these results are doubtful; see the notes after them.", "values": {"formation_energy_eV_per_atom": -1.077, "energy_above_hull_meV_per_atom": 48, "cohesive_energy_eV_per_atom": 3.98, "band_gap_eV": 0.31, "gap_is_direct": true, "least_direct_gap_eV": 0.31, "density_g_per_cm3": 3.31, "volume_Å3_per_atom": 16.47, "magnetic_order": "antiferromagnetic", "kind_of_order_is_decided_in_this_method": true, "net_moment_μB_per_formula_unit": 0.0, "dimensions_of_bonding": 3, "is_polar": false, "nearest_neighbours_Å": {"Ni–S": 2.3, "Cr–S": 2.4, "Li–S": 2.58}, "neighbours": {"Li": "6 S (2 at 2.58 and 4 at 2.60 Å) [LiS₆ octahedron, angles 79 to 101°]", "Ni": "6 S at 2.30 Å [NiS₆ octahedron]", "Cr": "6 S (4 at 2.40 and 2 at 2.41 Å) [CrS₆ octahedron, angles 84 to 96°]", "S1": "3 Cr at 2.41 Å and 3 Li at 2.58 Å", "S2": "1 Ni at 2.30 Å, 2 Cr at 2.40 Å and 2 Li at 2.60 Å"}, "shortest_distances_of_other_pairs_Å": {"Li–Li": 3.44, "Ni–Cr": 3.44, "Cr–Cr": 3.44, "Li–Ni": 3.61, "Li–Cr": 3.61}, "lowest_mixture_of_other_formulas": [{"formula": "LiCrS2", "space_group": "P-3m1", "share_of_atoms": 0.8, "formation_energy_eV_per_atom": -1.299, "structure_is_from": "the Materials Project"}, {"formula": "NiS2", "space_group": "Pa-3", "share_of_atoms": 0.2, "formation_energy_eV_per_atom": -0.429, "structure_is_from": "the Materials Project"}], "energy_above_that_mixture_meV_per_atom": 48}, "structure": {"cell": {"a": 6.887, "c": 18.044}, "sites": [["Li", "9d", 0.5, 0, 0.5], ["Ni", "3a", 0, 0, 0], ["Cr", "9e", 0.5, 0, 0], ["S", "6c", 0, 0, 0.258], ["S", "18h", 0.1601, 0.8399, 0.0711]], "relaxed_in": "r²SCAN", "before_relaxation": {"source": "a calculated one, made by putting other elements into a structure from the Materials Project or the Crystallography Open Database and relaxing it with the learned potential PET-OMat", "space_group": "R-3m", "cell": {"a": 6.948, "c": 17.741}, "sites": [["Li", "9d", 0.5, 0, 0.5], ["Ni", "3a", 0, 0, 0], ["Cr", "9e", 0.5, 0, 0], ["S", "6c", 0, 0, 0.2588], ["S", "18h", 0.1606, 0.8394, 0.0715]]}}, "notes_on_the_results": {"notes": ["Through its 6 S, Li shares edges with 4 Li, 2 Ni and 4 Cr, and corners with 6 Cr. Through its 6 S, Ni shares edges with 6 Li and 6 Cr. Through its 6 S, Cr shares edges with 4 Li, 2 Ni and 4 Cr, and corners with 6 Li.", "The formation energy is relative to bcc Li, ferromagnetic fcc Ni, antiferromagnetic bcc Cr and orthorhombic S₈.", "In its magnetic order, a distortion shifts atoms by up to 0.02 Å, which is averaged out in the structure that is given.", "Without a U, the gap in r²SCAN of a compound with moments on an open d shell can be several times too narrow."]}, "run_times": {"relaxation_and_ground_state": ["The learned potential PET-OMat, first guess at the structure, which DFT may not use (15 atoms): 6 s on 4 vCPUs (AMD EPYC).", "r²SCAN single point, 5 runs: from 10 s (15 atoms, 4×4×4 k-mesh, light settings) to 28 s (30 atoms, 32 k-points, spin-polarised, light settings) on 4 vCPUs (Intel Xeon), summing to 88 s.", "r²SCAN single point, 7 runs (spin-polarised): from 12 s (30 atoms, 32 k-points, light settings) to 74 s (30 atoms, 108 k-points) on 16 vCPUs (Intel Xeon), summing to 2.6 min.", "r²SCAN relaxation, 2 runs (spin-polarised): 14 s (15 atoms, 108 k-points, 6 steps) and 49 s (30 atoms, 36 k-points, 5 steps) on 16 vCPUs (Intel Xeon).", "r²SCAN single point with band energies, 2 runs (30 atoms, 108 k-points, spin-polarised): 1.8 min (bands at 5 k-points) and 2.5 min (bands at 96 k-points) on 16 vCPUs (Intel Xeon).", "Together these used 2.2 vCPU-hours."]}}